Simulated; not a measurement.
{"formula": "Ti3AlC2", "space_group": "P6_3/mmc", "property": "sound speeds, the Debye temperature, and rough estimates of the thermal conductivity", "method": {"name": "Christoffel's equation for sound, starting from the crystal as relaxed in PBE+D3", "program": "dft", "run_in": "PBE+D3", "by_quantity": ["Debye temperature, longitudinal speed of sound, transverse speed of sound: PBE+D3, from the elastic constants"], "in_general": "The elastic constants, from strained cells in the ground state's own method, give the speeds and the Debye temperature. Cahill's model gives the conductivity of a glass, and Slack's formula a rough one for the crystal, with no scattering calculated and the anharmonicity guessed from Poisson's ratio. In our test on 51 measured crystals, with r²SCAN's elastic constants, Slack's was typically off by a factor of 2.6, either way. The ground state's own program gives the stresses. Our own scripts fit the elastic constants to them, and apply the published formulas."}, "values": {"longitudinal_sound_speed_of_a_polycrystal_in_km/s": 9.03, "shear_sound_speed_of_a_polycrystal_in_km/s": 5.64, "Debye_mean_of_the_sound_speeds_in_km/s": 6.2, "highest_sound_speed_in_any_direction_in_km/s": 9.3, "lowest_sound_speed_in_any_direction_in_km/s": 5.52, "acoustic_impedance_of_a_polycrystal_in_MRayl": 39.4, "Debye_temperature_from_the_elastic_constants_in_K": 800, "least_lattice_thermal_conductivity_at_300_K_by_Cahill's_model_in_W/(m_K)": 1.49, "lattice_thermal_conductivity_at_300_K_by_Slack's_formula_in_W/(m_K)": null}, "structure": {"cell": {"a": 3.045, "c": 18.423}, "sites": [["Ti", "2a", 0, 0, 0], ["Ti", "4f", "1/3", "2/3", 0.1279], ["Al", "2b", 0, 0, 0.25], ["C", "4f", "1/3", "2/3", 0.5696]], "relaxed_in": "PBE+D3", "starting_structure": "a calculated one from the Materials Project"}, "notes_on_the_results": {"notes": ["Sound, from the elastic constants by the DFT code's PBE+D3: in a polycrystal 9.03 km/s lengthwise and 5.64 in shear, from a bulk modulus of 171 GPa, a shear modulus of 139 GPa and a density of 4.37 g/cm³. Its acoustic impedance is 39.4 MRayl.", "The three waves' speeds in km/s are 9.30, 5.83 and 5.52 along a; 8.56, 5.52 and 5.52 along c. Over all directions they range from 5.52 to 9.30.", "Debye temperature: 800 K, from a mean speed of 6.20 km/s, which is over the single crystal's directions and weights the slowest waves most.", "Cahill's model gives 1.49 W/(m K) at 300 K for the conductivity that its lattice would have as a glass, which is roughly the least that it could have.", "In PBE+D3 it is a metal, whose electrons carry and scatter heat, so Slack's estimate is left out."]}, "run_times": {"this_calculation": ["PBE+D3 relaxation in a fixed cell for the elastic constants, 4 runs (12 atoms, 1,936 k-points): from 22 s (4 steps) to 2.5 min (5 steps) on 16 vCPUs, summing to 4.0 min."]}}